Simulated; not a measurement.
{"what": "The least recoil energy that knocks Si off a surface, as in sputtering and in the ion step of plasma atomic layer etching", "surface": "Si₀.₅Ge₀.₅(100)-(2×1), with one H on each dimer atom", "kick": "It's given to the Si atom, along the outward normal.", "series": "Other records change the material, its ending, the modifier, its coverage, the kicked atoms or the angle.", "method": "Born–Oppenheimer molecular dynamics in plane-wave PAW DFT, with r²SCAN in VASP, a cutoff of 400 eV and no dipole correction. It has a shifted 2×2 mesh, Gaussian smearing of 0.08 eV, whose free energy it follows, and the PAW files Ge, H and Si.", "search": "The kicked atoms are given one common velocity, and the rest start still, at 0 K. Velocity Verlet moves them on VASP's forces, with no thermostat and a time step that keeps each move under about 0.1 Å. As bonds stretch, the electrons are solved again from spin-polarised starts, and a lower state is taken. A trial near the threshold then goes back to about where that state became the lower. The energy that it still gains is added to the outward motion of the kicked atoms and their ligands. A trial ends once the leading atom has turned back, or has come clear, with whatever it carries, by 2.5 Å more than the covalent radii's sum and at least 4 Å, or by 0.8 Å less once it's over the whole slab and pulled by under 0.2 eV/Å. One that does neither in 1.6 ps or 700 steps, or that nears the slab's next image, counts as not leaving. One that is clear counts as leaving if it has energy to spare. That is its kinetic energy along the normal, less the binding that remains and the numerical drift of the total energy, of which a hot molecule, or one with atoms that weren't kicked, is charged only its rise's share. The binding comes from the slab and the fragment calculated apart, each neutral and as it stands. Kicks are tried until one that takes it off and one that doesn't lie within 6%. That assumes that a stronger kick never does less, which can fail where the atom runs into others or can take them with it. Where that seemed likely, a weaker kick was tried too.", "limits": "This is one site and one direction, and counts only the first flight. What leaves is taken to be neutral, and the electrons stay in their lowest state that was found. Their total spin is free to change, which a real flight may be too quick for, and would then cost more. There are no vibrations, which would spread the threshold, and no spin–orbit coupling, which would lower it for a heavy open-shell atom. It isn't the ion energy at which sputtering begins, since an ion passes on only part of its energy, and that has to be turned outwards.", "check_against_measurements": "Three thresholds in r²SCAN were checked against electron-beam damage. A threshold's largest part is the energy to free an atom, which was checked by 24 elements' cohesive energies, without zero-point or spin–orbit terms. In r²SCAN those are a mean of 0.36 eV (6%) off, and the differences between elements 0.51 eV (25%), of which 94% have the right sign. The three thresholds meet the marks that were set beforehand, and those differences miss theirs, of 20%. Neither check has a surface of this sort, so it's unchecked.", "slab": "Ge₂₈H₂₄Si₂₈, over 122 Å². The slab was cut from the bulk crystal, with 7 atomic layers and an H-capped back. The lowest 2 layers and their H are held. The alloy is one random arrangement, with each layer half Ge and every dimer Si–Ge, whereas Ge gathers at a real face. Its lattice is r²SCAN+rVV10's, from our DFT code. Its free atoms were relaxed in r²SCAN in VASP, to a largest force of 0.03 eV/Å.", "threshold_in_r²SCAN": {"eV": 11.3, "between_eV": [11.0, 11.6], "found": "as the middle of those two kicks, to within 2.7%", "the_Si_leaves_just_above_it_as": "Si", "ratio_to_the_frozen_removal_energy": 1.33}, "the_kicked_atoms": {"about": "In r²SCAN, before the kick. Bonds are judged by distance, up to 1.25 times the covalent radii's sum, but none is counted between a compound's cations, and only one for an H on a non-metal. Bader's charges scatter by about 0.1 e between like atoms, and divide a bond between the host's own atoms unreliably.", "kicked_mass_Da": 28.1, "depth_of_the_Si_under_the_highest_atom_Å": 2.69, "bonds_to_the_rest_Å": {"Si–Ge": [2.38, 2.4, 2.41], "Si–Si": [2.35]}, "in_the_way": "Going straight, a kicked Si would pass 2.08 Å from Ge 49. They're 2.40 Å apart at rest, and their covalent radii sum to 2.31. So it probably has to squeeze past, and the threshold may not be a measure of its bonds alone.", "Bader_charges_e": {"the_kicked_Si": 0.3, "mean_of_the_atoms_that_hold_it": {"Ge": -0.13, "Si": 0.66}}, "the_slab's_gap_on_these_k_points_eV": 1.71}, "frozen_removal_energy": {"about": "The energy to take the kicked atoms far away with every atom frozen, theirs and the slab's, as single points on the r²SCAN structure. The slab and the free atoms are each neutral, and each the lowest that a few starting spins led to. The other methods start from r²SCAN's electronic states, and only rVV10 has long-range dispersion. Nothing relaxes, so it's more than a desorption energy.", "eV": {"r²SCAN": 8.53, "r²SCAN+rVV10": 8.68, "PBEsol": 8.59, "RPBE": 7.6, "HSE06": 8.69}, "the_methods": "agree that it costs energy", "spread_eV": 1.09, "spread_%_of_r²SCAN's": 12.8, "moments_in_r²SCAN_μB": {"free Si": 2, "the slab that is left": 0.0}}, "trials_in_r²SCAN": [{"kick_eV": 11.0, "outcome": "the Si turned back", "after_fs": 182, "steps_calculated": 102, "highest_rise_Å": 5.37, "gained_by_changes_of_spin_state_eV": 0.03, "drift_of_the_total_energy_%_of_the_kick": 0.0}, {"kick_eV": 11.6, "outcome": "Si leaves", "after_fs": 161, "steps_calculated": 96, "highest_rise_Å": 6.28, "kinetic_energy_along_the_normal_eV": 0.37, "binding_that_remains_eV": 0.12, "spare_eV": 0.25, "gained_by_changes_of_spin_state_eV": 0.03, "drift_of_the_total_energy_%_of_the_kick": -0.1}, {"kick_eV": 12.24, "outcome": "Si leaves", "after_fs": 130, "steps_calculated": 77, "highest_rise_Å": 6.26, "kinetic_energy_along_the_normal_eV": 1.08, "binding_that_remains_eV": 0.12, "spare_eV": 1.08, "gained_by_changes_of_spin_state_eV": 0.05, "drift_of_the_total_energy_%_of_the_kick": -1.0}], "the_slowest_flight_that_left": {"about": "In r²SCAN, after the kick of 11.6 eV. The rise, the kinetic energy and the pull are along the normal, for the centre of mass of the kicked atoms with any ligands that hung on them, less any that have broken away. Their moment is that within the PAW spheres, which hold only part of it.", "columns": ["fs", "rise_Å", "kinetic_energy_eV", "the_cell's_potential_energy_eV", "pull_back_eV_per_Å", "moment_μB"], "rows": [[6.16, 0.54, 10.09, 1.48, 4.86, 0.0], [13.05, 1.07, 7.5, 3.62, 4.05, 0.0], [19.52, 1.51, 6.19, 4.13, 2.05, 0.0], [27.62, 2.02, 5.46, 4.45, 1.05, 0.01], [36.2, 2.53, 4.86, 5.28, 1.47, 0.02], [45.46, 3.04, 3.95, 6.33, 2.03, 0.02], [56.05, 3.55, 2.91, 7.35, 1.87, 0.01], [68.57, 4.07, 2.09, 8.15, 1.27, 0.41], [81.77, 4.53, 1.54, 8.72, 1.1, 0.44], [99.37, 5.05, 1.03, 9.24, 0.88, 0.48], [119.17, 5.52, 0.67, 9.62, 0.64, 0.51], [145.57, 6.03, 0.43, 9.88, 0.31, 0.55]], "hardest_pull_eV_per_Å": 5.18, "at_a_rise_of_Å": 0.72, "as_Si_comes_clear": {"angle_from_the_normal_deg": 43, "kinetic_energy_of_its_sideways_motion_eV": 0.32, "kinetic_energy_of_the_slab_eV": 0.93, "largest_move_of_an_atom_of_the_slab_Å": 1.88}}, "least_energy_of_a_particle_that_could_give_the_kick": {"about": "By the kinematics of one elastic head-on collision, from the r²SCAN threshold. They hold only for one direct hit from behind the atom, as by an electron that has crossed a thin foil, and aren't thresholds for a plasma's ions.", "an_ion_eV": {"He": 25.9, "Ne": 11.6, "Ar": 11.7, "Kr": 15.0, "Xe": 19.5}, "an_electron_keV": 128.0}, "tests_of_the_method": {"The frozen removal energy in r²SCAN on a Γ-centred 3×3 mesh": {"eV": 8.55, "difference_eV": 0.02, "difference_%": 0.3}}, "structure": {"about": "In Å, with atoms counted from 0.", "cell": [[11.067, 0.0, 0.0], [0.0, 11.067, 0.0], [0.0, 0.0, 24.6]], "symbols": ["Si", "Si", "Ge", "Si", "Ge", "Si", "Ge", "Ge", "Ge", "Si", "Ge", "Si", "Si", "Si", "Ge", "Ge", "Si", "Ge", "Ge", "Si", "Ge", "Si", "Si", "Ge", "Si", "Ge", "Si", "Ge", "Si", "Ge", "Ge", "Si", "Ge", "Si", "Si", "Ge", "Si", "Ge", "Ge", "Si", "Ge", "Si", "Si", "Ge", "Ge", "Ge", "Si", "Si", "Si", "Ge", "Si", "Ge", "Si", "Ge", "Si", "Ge", "H", "H", "H", "H", "H", "H", "H", "H", "H", "H", "H", "H", "H", "H", "H", "H", "H", "H", "H", "H", "H", "H", "H", "H"], "positions": [[8.3, 5.533, 2.959], [0.0, 8.3, 2.959], [8.3, 0.0, 2.959], [0.0, 2.767, 2.959], [2.767, 5.533, 2.959], [5.533, 8.3, 2.959], [2.767, 0.0, 2.959], [5.533, 2.767, 2.959], [9.683, 4.15, 4.343], [1.383, 6.917, 4.343], [9.683, 9.683, 4.343], [1.383, 1.383, 4.343], [4.15, 4.15, 4.343], [6.917, 6.917, 4.343], [4.15, 9.683, 4.343], [6.917, 1.383, 4.343], [0.055, 5.512, 5.702], [2.754, 8.278, 5.742], [11.064, 0.047, 5.761], [2.722, 2.809, 5.672], [5.534, 5.534, 5.721], [8.256, 8.3, 5.685], [5.55, 11.046, 5.715], [8.334, 2.74, 5.787], [1.366, 4.125, 7.134], [4.163, 6.92, 7.224], [1.399, 9.705, 7.058], [4.115, 1.384, 6.985], [6.936, 4.166, 7.061], [9.664, 6.899, 6.986], [6.907, 9.665, 7.171], [9.717, 1.401, 7.233], [2.729, 5.491, 8.616], [5.537, 8.306, 8.647], [2.767, 11.056, 8.361], [5.536, 2.775, 8.365], [8.276, 5.544, 8.36], [11.053, 8.326, 8.363], [8.342, 11.059, 8.639], [0.038, 2.762, 8.582], [4.227, 4.078, 9.95], [6.988, 6.837, 9.846], [4.083, 9.777, 9.839], [6.827, 1.436, 9.937], [9.633, 4.238, 9.854], [1.286, 6.985, 9.929], [9.784, 9.611, 9.916], [1.457, 1.285, 9.824], [6.066, 5.081, 11.116], [8.8, 7.782, 11.122], [4.993, 0.453, 11.114], [7.776, 3.325, 11.162], [10.526, 6.05, 11.139], [2.265, 8.878, 11.125], [0.508, 10.594, 11.073], [3.258, 2.177, 11.147], [7.483, 4.721, 2.046], [9.133, 6.326, 2.044], [0.831, 9.102, 2.049], [10.237, 7.505, 2.044], [7.467, 10.225, 2.018], [9.121, 0.841, 2.006], [10.257, 1.954, 2.036], [0.807, 3.582, 2.037], [3.584, 6.371, 2.0], [1.93, 4.685, 2.029], [6.342, 9.119, 2.042], [4.724, 7.488, 2.036], [1.928, 10.234, 2.017], [3.598, 0.842, 2.015], [6.372, 3.599, 2.017], [4.704, 1.916, 2.021], [5.721, 5.489, 12.507], [8.372, 8.155, 12.558], [5.344, 0.043, 12.503], [8.187, 2.981, 12.611], [10.865, 5.653, 12.534], [2.665, 8.533, 12.577], [0.165, 11.002, 12.465], [2.829, 2.523, 12.589]], "held_atoms": [0, 1, 2, 3, 4, 5, 6, 7, 8, 9, 10, 11, 12, 13, 14, 15, 56, 57, 58, 59, 60, 61, 62, 63, 64, 65, 66, 67, 68, 69, 70, 71], "kicked_atoms": [46], "direction_of_the_kick": [0, 0, 1], "moves_of_over_0.2_Å_by_the_end_of_the_trial_at_11.6_eV": {"Si 34": [-0.16, 0.04, 0.26], "Ge 37": [-0.35, 0.35, 0.16], "Ge 38": [0.37, -0.34, 0.02], "Si 39": [0.06, -0.18, 0.3], "Si 41": [0.07, 0.07, 0.2], "Ge 45": [-0.21, 0.28, 0.17], "Si 46": [0.38, 1.55, 6.28], "Si 47": [-0.08, -0.22, 0.54], "Ge 49": [-0.22, -0.79, 0.77], "Si 52": [0.05, -0.2, 0.22], "Ge 53": [0.11, 0.03, 0.42], "Si 54": [0.37, -0.1, 1.13], "H 73": [-0.09, -0.48, 0.68], "H 76": [0.28, -0.33, 0.1], "H 77": [0.37, -0.46, 0.09], "H 78": [1.74, 0.05, 0.72], "H 79": [0.26, 0.07, 0.1]}}, "run_times": ["r²SCAN relaxation in VASP (80 atoms): 371 s on 32 vCPUs (AMD EPYC).", "single point in VASP (r²SCAN), 6 runs (79 to 80 atoms): 66 to 750 s each on 32 vCPUs (AMD EPYC).", "single points of a free atom or molecule in VASP, in several spin states (r²SCAN) (1 atoms): 33 s on 16 vCPUs (AMD EPYC).", "a leg of a r²SCAN trajectory in VASP, 8 runs (80 atoms): 661 to 5,297 s each on 32 vCPUs (AMD EPYC, Intel Xeon).", "single points in VASP (r²SCAN, r²SCAN+rVV10, PBEsol, RPBE), 2 runs (79 to 80 atoms): 171 to 389 s each on 32 vCPUs (AMD EPYC).", "single points of a free atom or molecule in VASP, in several spin states (r²SCAN, r²SCAN+rVV10, PBEsol, RPBE) (1 atoms): 51 s on 16 vCPUs (AMD EPYC).", "r²SCAN single point in VASP, with Bader's charges by critic2 (80 atoms): 160 s on 32 vCPUs (AMD EPYC).", "single points in VASP (r²SCAN, HSE06), 2 runs (79 to 80 atoms): 586 to 2,019 s each on 32 vCPUs (AMD EPYC).", "single points of a free atom or molecule in VASP, in several spin states (r²SCAN, HSE06) (1 atoms): 46 s on 16 vCPUs (AMD EPYC)."]}